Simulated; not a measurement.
{"material": "MoSTe on WS₂", "family": "stacked monolayers of transition-metal dichalcogenides", "design": {"first": "WS2", "second": "MoSTe"}, "what": "The band offsets of one monolayer on another. The barrier for an electron is the second sheet's conduction edge less the first's, and for a hole the first's valence edge less the second's. Where a sheet's two faces are of different elements, the one named last faces the other sheet. A polar sheet's free structure may be given either way up. No sheet's stability was tested. Structures are Cartesian, in Å.", "method": "Each free sheet is relaxed in r²SCAN+rVV10 within its structure type, after a rough relaxation in PBEsol. Its band edges against the vacuum are HSE06's, with r²SCAN's shift by spin–orbit coupling. A slightly strained common cell, relaxed in r²SCAN+rVV10, adds the dipole that joining makes. It stands for a twisted or incommensurate stack, on which the spacing and binding depend. The sheets' mixing of states and screening of each other are left out, as are excitons, and an alloy is one ordered cell. All is in VASP, without spin polarisation.", "check_against_measurements": {"summary": "Five measured barriers for electrons, all between dichalcogenides of Mo, W or Pt, were missed by 0.07 eV on average, and the difference between two that share a sheet by 0.13 eV, against 0.29 for predicting no change. Three are differences of excitons' energies that neglect their binding, so are probably too small (Baranowski 2017, Catanzaro 2023, Zhao 2024), one is converted from a valence offset (Li 2021, with Goryca 2019's gaps), and the only one from tunnelling spectra was missed by 0.26 eV (Zhang 2025). No polar sheet, no sheet of Zr, Hf or Pd, and no gap or binding energy was checked.", "properties": {"barrier for electrons": {"bar": "missed, with only five measured junctions and four independent changes, where it asks for six of each (their error in a change was 0.13 eV, against 0.29 for predicting none)", "least_change_taken_as_resolved": "0.3 eV"}}, "failed": {"barrier for holes": "an error in a change of 1.12 eV, against a bar of 0.35 and 1.07 for predicting no change, mostly through three doubtful measurements among nine"}}, "first": {"name": "WS2", "formula": "WS2", "structure_type": "trigonal prisms, like MoS₂", "edges_against_the_facing_vacuum_eV": {"r2SCAN": {"valence": -5.894, "conduction": -3.929}, "HSE06": {"valence": -6.093, "conduction": -3.777}, "HSE06_with_spin_orbit_shift": {"valence": -5.878, "conduction": -3.834}}, "edges_in_this_cell's_zone": ["K", "K"], "gap_eV": 2.044, "least_direct_gap_eV": 2.044, "vacuum_rise_from_far_to_facing_side_eV": -0.0, "before_relaxing": {"symbols": ["S", "W", "S"], "cell": [[3.1702, 0.0, 0.0], [-1.5851, 2.745474, 0.0], [0.0, 0.0, 17.166287]], "positions": [[0.0, 1.830316, 7.0], [0.0, 0.0, 8.583144], [0.0, 1.830316, 10.166287]]}, "relaxed": {"symbols": ["S", "W", "S"], "cell": [[3.173337, 0.0, 0.0], [-1.586668, 2.74819, 0.0], [0.0, 0.0, 17.126216]], "positions": [[-0.0, 1.832127, 7.0], [-0.0, 0.0, 8.563108], [-0.0, 1.832127, 10.126216]]}}, "second": {"name": "MoSTe", "formula": "MoTeS", "structure_type": "trigonal prisms, like MoS₂", "edges_against_the_facing_vacuum_eV": {"r2SCAN": {"valence": -4.525, "conduction": -3.407}, "HSE06": {"valence": -4.752, "conduction": -3.243}, "HSE06_with_spin_orbit_shift": {"valence": -4.738, "conduction": -3.248}}, "edges_in_this_cell's_zone": ["0.06 Å⁻¹ from Γ", "K"], "gap_eV": 1.49, "least_direct_gap_eV": 1.747, "vacuum_rise_from_far_to_facing_side_eV": -1.564, "before_relaxing": {"symbols": ["S", "Mo", "Te"], "cell": [[3.1571, 0.0, 0.0], [-1.57855, 2.734129, 0.0], [0.0, 0.0, 17.622371]], "positions": [[-0.0, 1.822753, 7.0], [0.0, 0.0, 8.576602], [-0.0, 1.822753, 10.622371]]}, "relaxed": {"symbols": ["S", "Mo", "Te"], "cell": [[3.353592, 0.0, 0.0], [-1.676796, 2.904296, 0.0], [0.0, 0.0, 17.358721]], "positions": [[-0.0, 1.936197, 7.0], [-0.0, 0.0, 8.468787], [-0.0, 1.936197, 10.358721]]}}, "alignment": "type II, with electrons in WS₂ and holes in MoSTe, 1.01 eV apart", "barriers_from_first_into_second_eV": {"electron": 0.485, "hole": -1.039}, "stack": {"principal_strains": [[0.0077, 0.0077], [-0.0075, -0.0075]], "spacing_A": 3.679, "rigid_binding_meV_per_A2": 18.17, "rise_of_second_sheet_by_the_dipole_eV": -0.102, "before_relaxing": {"symbols": ["S", "W", "S", "S", "W", "S", "S", "W", "S", "S", "W", "S", "S", "W", "S", "S", "W", "S", "S", "W", "S", "S", "W", "S", "S", "W", "S", "S", "W", "S", "S", "W", "S", "S", "W", "S", "S", "W", "S", "S", "Mo", "Te", "S", "Mo", "Te", "S", "Mo", "Te", "S", "Mo", "Te", "S", "Mo", "Te", "S", "Mo", "Te", "S", "Mo", "Te", "S", "Mo", "Te", "S", "Mo", "Te", "S", "Mo", "Te", "S", "Mo", "Te", "S", "Mo", "Te"], "cell": [[11.52974, 0.0, 0.0], [5.764871, 9.985048, 0.0], [0.0, 0.0, 23.976937]], "positions": [[10.199386, 7.936833, 7.0], [8.869031, 9.216968, 8.563108], [10.199386, 7.936833, 10.126216], [13.303547, 7.168753, 7.0], [11.973192, 8.448887, 8.563108], [13.303547, 7.168753, 10.126216], [4.877968, 6.400672, 7.0], [15.077352, 7.680806, 8.563108], [4.877968, 6.400672, 10.126216], [7.982128, 5.632591, 7.0], [6.651774, 6.912726, 8.563108], [7.982128, 5.632591, 10.126216], [11.086289, 4.864511, 7.0], [9.755934, 6.144645, 8.563108], [11.086289, 4.864511, 10.126216], [2.66071, 4.09643, 7.0], [12.860095, 5.376565, 8.563108], [2.66071, 4.09643, 10.126216], [5.764871, 3.328349, 7.0], [4.434516, 4.608484, 8.563108], [5.764871, 3.328349, 10.126216], [8.869031, 2.560269, 7.0], [7.538676, 3.840403, 8.563108], [8.869031, 2.560269, 10.126216], [11.973192, 1.792188, 7.0], [10.642837, 3.072323, 8.563108], [11.973192, 1.792188, 10.126216], [3.547613, 1.024108, 7.0], [2.217258, 2.304242, 8.563108], [3.547613, 1.024108, 10.126216], [6.651773, 0.256027, 7.0], [5.321418, 1.536161, 8.563108], [6.651773, 0.256027, 10.126216], [15.520805, 9.472995, 7.0], [8.425579, 0.768081, 8.563108], [15.520805, 9.472995, 10.126216], [7.095226, 8.704914, 7.0], [0.0, 0.0, 8.563108], [7.095226, 8.704914, 10.126216], [13.761364, 6.826699, 16.976937], [14.722175, 8.490874, 15.50815], [13.761364, 6.826699, 13.618216], [10.878929, 5.162524, 16.976937], [11.83974, 6.826699, 15.50815], [10.878929, 5.162524, 13.618216], [10.878928, 1.834175, 16.976937], [11.83974, 3.498349, 15.50815], [10.878928, 1.834175, 13.618216], [7.996494, 6.826699, 16.976937], [8.957305, 8.490874, 15.50815], [7.996494, 6.826699, 13.618216], [7.996494, 3.49835, 16.976937], [8.957305, 5.162524, 15.50815], [7.996494, 3.49835, 13.618216], [7.996493, 0.17, 16.976937], [8.957305, 1.834175, 15.50815], [7.996493, 0.17, 13.618216], [5.114059, 5.162524, 16.976937], [6.07487, 6.826699, 15.50815], [5.114059, 5.162524, 13.618216], [5.114058, 1.834175, 16.976937], [6.07487, 3.498349, 15.50815], [5.114058, 1.834175, 13.618216], [10.878929, 8.490874, 16.976937], [6.07487, 0.17, 15.50815], [10.878929, 8.490874, 13.618216], [2.231624, 3.49835, 16.976937], [3.192435, 5.162524, 15.50815], [2.231624, 3.49835, 13.618216], [2.231623, 0.17, 16.976937], [3.192435, 1.834175, 15.50815], [2.231623, 0.17, 13.618216], [5.114059, 8.490874, 16.976937], [0.31, 0.17, 15.50815], [5.114059, 8.490874, 13.618216]]}, "relaxed": {"symbols": ["S", "W", "S", "S", "W", "S", "S", "W", "S", "S", "W", "S", "S", "W", "S", "S", "W", "S", "S", "W", "S", "S", "W", "S", "S", "W", "S", "S", "W", "S", "S", "W", "S", "S", "W", "S", "S", "W", "S", "S", "Mo", "Te", "S", "Mo", "Te", "S", "Mo", "Te", "S", "Mo", "Te", "S", "Mo", "Te", "S", "Mo", "Te", "S", "Mo", "Te", "S", "Mo", "Te", "S", "Mo", "Te", "S", "Mo", "Te", "S", "Mo", "Te", "S", "Mo", "Te"], "cell": [[11.52974, 0.0, 0.0], [5.764871, 9.985048, 0.0], [0.0, 0.0, 24.166856]], "positions": [[10.199961, 7.936777, 7.000445], [8.868361, 9.217131, 8.555831], [10.196622, 7.934691, 10.107341], [13.303112, 7.168111, 7.000167], [11.972304, 8.449693, 8.554381], [13.300944, 7.171269, 10.105236], [4.877264, 6.401661, 7.000757], [15.077176, 7.681492, 8.555206], [4.878427, 6.402165, 10.111339], [7.982281, 5.633738, 7.000754], [6.651856, 6.912593, 8.55629], [7.983012, 5.628775, 10.111313], [11.085951, 4.865111, 7.0], [9.755101, 6.144058, 8.554152], [11.088215, 4.862289, 10.103927], [2.659729, 4.096052, 7.000346], [12.860508, 5.376415, 8.553237], [2.663215, 4.099762, 10.108282], [5.764909, 3.328418, 7.000336], [4.435226, 4.609881, 8.554855], [5.765861, 3.328742, 10.112306], [8.870257, 2.560379, 7.00084], [7.539786, 3.839503, 8.555334], [8.869725, 2.557378, 10.112307], [11.973706, 1.791413, 7.000504], [10.643243, 3.071097, 8.554477], [11.974744, 1.792747, 10.108616], [3.547131, 1.022979, 7.000919], [2.218077, 2.304479, 8.555392], [3.548012, 1.026114, 10.112932], [6.65258, 0.255288, 7.000919], [5.320762, 1.536002, 8.555569], [6.648413, 0.256436, 10.113071], [15.521169, 9.473587, 7.000745], [8.425126, 0.767737, 8.555991], [15.519508, 9.472757, 10.11046], [7.094397, 8.704802, 7.000799], [3.7e-05, -0.000249, 8.555589], [7.095942, 8.705028, 10.110805], [13.7614, 6.826858, 17.166821], [14.723083, 8.491131, 15.690306], [13.763642, 6.824703, 13.792609], [10.878663, 5.162695, 17.166856], [11.840281, 6.82723, 15.691609], [10.877794, 5.164265, 13.793705], [10.878815, 1.834157, 17.166707], [11.838985, 3.498033, 15.691237], [10.876099, 1.834876, 13.789278], [7.996125, 6.827028, 17.16672], [8.95752, 8.491384, 15.690031], [7.996946, 6.828456, 13.788804], [7.996249, 3.498599, 17.166495], [8.956272, 5.163352, 15.690795], [7.994748, 3.499741, 13.787436], [7.996592, 0.170128, 17.166538], [8.956863, 1.834815, 15.690147], [7.997881, 0.170653, 13.78752], [5.113851, 5.162739, 17.166587], [6.074682, 6.826659, 15.689701], [5.114248, 5.159717, 13.788066], [5.113838, 1.83417, 17.166424], [6.074484, 3.498057, 15.690105], [5.114958, 1.833502, 13.786312], [10.87874, 8.491017, 17.166697], [6.075803, 0.170481, 15.690315], [10.882171, 8.492869, 13.790329], [2.23138, 3.498223, 17.166746], [3.192652, 5.161453, 15.691033], [2.230184, 3.495707, 13.791399], [2.231334, 0.169913, 17.16669], [3.192493, 1.833223, 15.690215], [2.231821, 0.17029, 13.787778], [5.114031, 8.491051, 17.166739], [0.309844, 0.169921, 15.689556], [5.114775, 8.4899, 13.787909]]}}, "run_times": ["r²SCAN+rVV10 relaxation of a free sheet in VASP, on 10×10 k-points, 2 runs (3 atoms): 177 to 472 s each on 16 vCPUs (AMD EPYC, Intel Xeon).", "r²SCAN and HSE06 bands of a free sheet in VASP, on 18×18 k-points, 2 runs (3 atoms): 262 to 328 s each on 16 vCPUs (AMD EPYC, Intel Xeon).", "r²SCAN bands of a free sheet with spin–orbit coupling in VASP, on 36×36 k-points, 2 runs (3 atoms): 400 to 470 s each on 16 vCPUs (AMD EPYC, Intel Xeon).", "r²SCAN+rVV10 search for the stack's spacing in VASP, on 2×2 k-points (75 atoms): 4,383 s on 60 vCPUs (Intel Xeon).", "r²SCAN+rVV10 relaxation of the stack in VASP, on 2×2 k-points (75 atoms): 2,542 s on 60 vCPUs (Intel Xeon).", "r²SCAN+rVV10 energy and dipole of the stack in VASP, on 2×2 k-points (75 atoms): 1,539 s on 60 vCPUs (Intel Xeon).", "r²SCAN+rVV10 energy and dipole of the stack's lower sheet in VASP, on 2×2 k-points (39 atoms): 716 s on 60 vCPUs (Intel Xeon).", "r²SCAN+rVV10 energy and dipole of the stack's upper sheet in VASP, on 2×2 k-points (36 atoms): 230 s on 60 vCPUs (Intel Xeon)."]}